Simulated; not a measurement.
{"material": "amorphous PTaO₅ on monolayer WSe₂", "family": "amorphous insulators on monolayer channels", "design": {"channel": "WSe2", "host": "P", "guest": "Ta", "share": 0.5, "nitrogen": 0}, "what": "band alignment of amorphous PTaO₅ and monolayer WSe₂, as the mean of 16 stacks", "method": "A stack is periodic, with one perfect trigonal prismatic sheet of 12 formula units between the two faces of a film of the insulator. The film was melted and quenched alone by the learned potential PET-MAD, with every mass set to 25 u, and four hydrogens on each face, which extra anions balance (two H₂O in an oxide). Restraints kept it within 21 Å, the anions apart, and each hydrogen on an anion near its face. That potential, with D3's dispersion, laid the sheet on the film and set the stack's height. Then r²SCAN+rVV10 relaxed its atoms for up to about eight steps at Γ, and r²SCAN at one other k-point lined up the sheet and the film's middle by the potentials at their atoms. The insulator's edges are medians over 6 cells of the glass alone, which PET-MAD quenched and r²SCAN relaxed. They are from PBE0 with 1/ε∞ of exact exchange, in one snapshot of PET-MAD's zero-point and 300 K vibrations. The sheet is cut from the 2H crystal, as r²SCAN+rVV10 relaxes that. Its edges are the free sheet's in HSE06, each moved as spin–orbit coupling moves r²SCAN's. The code is our DFT code, but for the crystal, the spin–orbit shifts and the glass's ε∞, which are VASP's. The optical permittivity is from r²SCAN in VASP.", "check_against_measurements": {"summary": "This method failed its check, against 20 barriers for holes by photoemission on MoS₂ and WS₂ of one or more layers. A change of insulator was 1.31 eV off (root mean square), where 0.5 was allowed and predicting no change gives 1.28. The values were 1.0 eV off, and the worst, one each of TiO₂ and ZnO, 2.5 eV. Three changes of channel on silica were 0.95 eV off, against 0.57. Six conduction edges by internal photoemission were from 0.4 eV too low to 1.4 eV too high. These figures are from before hydrogen was tethered to the anions in the melt. The channel's gap, which the barrier for electrons subtracts, is unchecked, as are the density, the permittivity and the bonds.", "properties": {}}, "caveats": ["The barriers rest on the dipoles of the film's faces, which the potential and the assumed amount of hydrogen set, and the standard errors leave that out. The potential feels no long-range field, and nothing keeps a film unpolarised. So a stack's barriers are for the film's middle, between faces whose own can differ by 2 eV. An insulator that is grown on a sheet may meet it quite differently, and its screening of the sheet's gap isn't included.", "A stack has a gap if r²SCAN gives it over 0.3 eV at its one k-point. The others are averaged in, and the mean is unsound if they are the majority.", "By our own rule, a cell is partly crystallised if its cations' strongest Bragg peak is over half a perfect crystal's. Glassy ones have 0.15 to 0.4 of it, and some lie between.", "The hybrid's gaps of these glasses can miss those of real films by about 2 eV either way. Silica's is 9.9 eV against a measured 8.9 (Afanas'ev and Stesmans, 2000).", "The quick quench leaves defects in some films, such as molecules of water, or silicon with under four anions."], "percent_of_stacks_with_a_gap": 87.5, "channel_gap_ev": 1.763, "values": {"electron_barrier_ev": 0.126, "hole_barrier_ev": 4.515, "insulator_gap_ev": 6.403, "density_g_cm3": 4.313, "optical_permittivity": 2.86}, "standard_errors_of_sampling": {"electron_barrier_ev": 0.138, "hole_barrier_ev": 0.169, "insulator_gap_ev": 0.186, "density_g_cm3": 0.103, "optical_permittivity": 0.052}, "standard_deviation_between_stacks_ev": 0.446, "with_the_glass_edges_from": {"r2scan": {"electron_barrier_ev": -0.999, "hole_barrier_ev": 2.954}, "hse06": {"electron_barrier_ev": -0.666, "hole_barrier_ev": 3.717}, "dielectric_dependent_pbe0_at_rest": {"electron_barrier_ev": 0.033, "hole_barrier_ev": 4.767}}, "partly_crystallised_but_counted_with_the_rest": {"stacks": "0 of 16", "cells_of_the_glass": "0 of 6"}, "estimate_for_four_sheets": {"how": "No such stack was calculated. Four free sheets' edges are placed by the potentials at their outermost sheet's atoms, in the monolayer's line-up. They are from a 6×6 k-mesh, which can widen the gap by about 0.1 eV.", "electron_barrier_ev": 0.242, "hole_barrier_ev": 4.572, "channel_gap_ev": 1.59}, "definitions": "The barrier for holes is the channel's valence edge less the insulator's, and that for electrons is the insulator's conduction edge less the channel's. By our own rule, the glass's valence edge passes over one filled level for every 20 anions, which in oxides usually puts it 0.2 to 0.7 eV under the highest, and with nitrogen can put it further. Its conduction edge passes over up to as many empty levels that are spread over fewer than ten atoms.", "run_times": ["r²SCAN and HSE06 on the channel in our DFT code, 2 runs (3 to 12 atoms): 24 to 45 s each on 16 vCPUs (AMD EPYC, Intel Xeon).", "melt, quench and vibrations of the glass with PET-MAD, 6 runs (105 atoms): 805 to 1,474 s each on 4 vCPUs (AMD EPYC, Intel Xeon).", "r²SCAN relaxation of the glass in our DFT code, 6 runs (105 atoms): 225 to 546 s each on 16 vCPUs (AMD EPYC, Intel Xeon).", "levels of the glass in our DFT code, once with HSE06 and twice with dielectric-dependent PBE0, 6 runs (105 atoms): 241 to 330 s each on 16 vCPUs (AMD EPYC).", "melt and quench of the film with PET-MAD, 16 runs (138 atoms): 1,509 to 2,746 s each on 4 vCPUs (AMD EPYC).", "relaxation of the sheet on the film with PET-MAD and D3, 16 runs (174 atoms): 357 to 805 s each on 4 vCPUs (AMD EPYC, Intel Xeon).", "r²SCAN+rVV10 relaxation of the stack in our DFT code, 16 runs (174 atoms): 94 to 498 s each on 16 vCPUs (AMD EPYC, Intel Xeon)."]}